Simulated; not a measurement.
{"formula": "LaPt2In2", "space_group": "I4/mmm", "property": "relaxed structure and formation energy", "method": {"name": "r²SCAN", "program": "our DFT code", "known_error": "On alloys and other crystals with few anions or none in our tests, it missed measured formation enthalpies by 0.05 eV per atom and volumes by 1.5% on average. Its competing phases and elements may have used any of our builds. Put on one zero, their energies agreed within 0.13 meV per atom in nine of ten, but about one magnetic run in fifty ended in another state."}, "notes": ["A learned potential took the relaxation's first steps, and DFT finished it. No distortion of lower symmetry was looked for, except any that an order of spins or orbitals brings, so the crystal may be unstable against one.", "The values with spin–orbit coupling rest on a further run, with no atom moved. All the others leave it out. In our tests on six compounds, our DFT code and VASP differed by 0.01 eV per atom on average in the coupling's effect on the formation energy.", "The hull is built from a list of measured and predicted phases of these elements, in the same method. Most of those were relaxed by a learned potential and then loosely by DFT, which in a few left the potential's cell as it was.", "In our tests the cohesive energies of 22 transition metals missed by 0.4 eV per atom on average, and a compound carries its elements' errors in proportion.", "The states at the Fermi level are averaged over about 0.1 eV.", "The formation energy is relative to double hcp La, fcc Pt and tetragonal In."], "structure": {"cell": {"a": 4.324, "c": 12.114}, "sites": [["La", "2a", 0, 0, 0], ["Pt", "4e", 0, 0, 0.3911], ["In", "4d", 0, 0.5, 0.25]], "relaxed_in": "r²SCAN", "before_relaxation": {"source": "a calculated one from the Alexandria database", "space_group": "I4/mmm", "cell": {"a": 4.313, "c": 12.363}, "sites": [["La", "2a", 0, 0, 0], ["Pt", "4e", 0, 0, 0.3932], ["In", "4d", 0, 0.5, 0.25]]}}, "values": {"formation_energy_eV_per_atom": -0.912, "energy_above_hull_meV_per_atom": 25, "cohesive_energy_eV_per_atom": 4.93, "band_gap_eV": 0.0, "states_at_fermi_level_per_eV_per_atom": 0.64, "unenhanced_sommerfeld_coefficient_mJ_per_K2_per_mol_of_atoms": 1.52, "density_g_per_cm3": 11.13, "volume_Å3_per_atom": 22.64, "magnetic_order": "none", "formation_energy_with_spin_orbit_eV_per_atom": -0.895, "band_gap_with_spin_orbit_eV": 0.0, "states_at_fermi_level_with_spin_orbit_per_eV_per_atom": 0.66, "dimensions_of_bonding": 3, "is_polar": false, "nearest_neighbours_Å": {"Pt–Pt": 2.64, "Pt–In": 2.76, "La–Pt": 3.33}, "neighbours": {"La": "8 Pt at 3.33 Å and 8 In at 3.72 Å", "Pt": "1 Pt at 2.64 Å, 4 In at 2.76 Å and 4 La at 3.33 Å", "In": "4 Pt at 2.76 Å, 4 In at 3.06 Å and 4 La at 3.72 Å [distorted cuboctahedron]"}, "lowest_mixture_of_other_formulas": [{"formula": "La2Pt3In4", "space_group": "Pnma", "share_of_atoms": 0.6, "formation_energy_eV_per_atom": -0.954, "structure_is_by_analogy": true}, {"formula": "LaPt3In2", "space_group": "Pnma", "share_of_atoms": 0.4, "formation_energy_eV_per_atom": -0.899, "structure_is_by_analogy": true}], "energy_above_that_mixture_meV_per_atom": 20}, "notes_on_the_results": {"notes": ["The crystal lies 25 meV per atom above another structure of this formula, one built by analogy with a form of PrPt₂In₂, in space group P2_1/m. That structure has a formation energy of −0.937 eV per atom and 21.6 Å³ per atom, and is listed with 20 atoms in its primitive cell. On its own mesh of k-points, that structure's gap is zero in r²SCAN.", "No lower state came from starting with parallel spins."]}, "run_times": {"relaxation_and_ground_state": ["The learned potential PET-MAD, first guess at the structure, which DFT may not use (5 atoms): 18 s on 4 vCPUs (AMD EPYC).", "Our DFT code, r²SCAN single point, 5 runs (5 atoms): from 4 s (256 k-points, light settings) to 10 s (800 k-points) on 4 vCPUs, summing to 34 s.", "Our DFT code, r²SCAN relaxation (5 atoms, 400 k-points, 6 steps): 14 s on 4 vCPUs (Intel Xeon).", "Our DFT code, r²SCAN single point with band energies (5 atoms, 400 k-points, bands at 184 k-points): 13 s on 4 vCPUs (Intel Xeon).", "Our DFT code, r²SCAN single point with density of states (5 atoms, 147 k-points, 1,176-point k-mesh for the density of states): 9 s on 4 vCPUs (Intel Xeon).", "Our DFT code, r²SCAN+SOC single point with density of states (5 atoms, 147 k-points, 1,176-point k-mesh for the density of states): 8 s on 16 vCPUs (AMD EPYC).", "Together these used 8.0 vCPU-minutes."]}}